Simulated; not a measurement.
{"formula": "Rb2CaMnCl6", "space_group": "Fm-3m", "property": "refractive index and optical absorption", "method": {"name": "r²SCAN+U+rVV10 by independent particles, moved to HSE06's gap, without excitons, local fields, phonons or spin–orbit coupling", "program": "dft", "known_error": "We have no test on magnets, and in our tests on 54 other crystals with direct gaps over 1.2 eV, it missed the refractive index measured below the gap by 3% on average."}, "notes": ["In a magnet one shift for all transitions is crude, and those within an ion's own shell, which colour many such crystals, are missing.", "The onsets share the error of HSE06's gap. We have no test on such salts of divalent manganese, and in our tests on ten ionic halides without moments, to which it gave 4 to 6 eV, HSE06 was 1.1 to 2.6 eV narrower than the measured band gap.", "The remaining notes are on the crystal's structure and ground state.", "In our tests on five chlorides and bromides, the gap in r²SCAN with a U was up to 1.5 eV too narrow.", "r²SCAN+U+rVV10 can choose the wrong magnetic order, or give one to a crystal that really has none."], "caution": "Some of these results are doubtful; see the notes after them.", "structure": {"cell": {"a": 10.351}, "sites": [["Rb", "8c", 0.25, 0.25, 0.25], ["Ca", "4a", 0, 0, 0], ["Mn", "4b", 0.5, 0.5, 0.5], ["Cl", "24e", 0.2575, 0, 0]], "relaxed_in": "r²SCAN+U+rVV10 (U = 1.7 eV on Mn)", "starting_structure": "a calculated one from the Alexandria database"}, "values": {"refractive_index_at_long_wavelengths": 1.67, "electronic_permittivity": 2.8, "refractive_index_at_589_nm": 1.7, "abbe_number": 46, "onset_of_direct_absorption_at_1_per_μm_eV": 6.42, "onset_above_band_gap_eV": 0.71, "onset_of_direct_absorption_at_10_per_μm_eV": 6.8, "direct_absorption_at_589_nm_per_μm": 0, "efficiency_of_an_ideal_solar_cell_0.5_μm_thick_by_direct_absorption_percent": 0.0}, "ground_state": {"method": "r²SCAN+U+rVV10", "program": "dft", "energy_above_hull_meV_per_atom": 10, "magnetic_order": "antiferromagnetic"}, "notes_on_the_results": {"notes": ["Every transition is moved up by 0.89 eV, which makes the least direct gap 5.71 eV, as in HSE06. That is also its band gap.", "The transition across r²SCAN+U+rVV10's least direct gap is forbidden or nearly so: its Kane energy 2|p|²/m is under 0.01 eV. The first transition at that point whose mean Kane energy is 1 eV or more lies 1.02 eV higher.", "Direct absorption that is under 1 per μm, but can still matter in a thick piece, begins at the least direct gap of 5.71 eV.", "Some polarisation reaches 1 per μm at 5.76 eV, but from 5.82 to 6.41 eV none does, and only at 6.43 eV do they all. In between, the strongest absorption falls back to 0.05 per μm, at 6.19 eV.", "Up to 13 eV, the mean ε₂, smoothed by 0.1 eV, has peaks of 1.9 at 7.0 eV, 3.8 at 8.3 eV, 4.0 at 9.1 eV and 4.0 at 10.1 eV.", "A weaker band lies below the main absorption, and the onset at 1 per μm may be either's.", "The remaining notes are on the crystal's structure and ground state.", "The spins lie 7.3 Å or more apart and hardly couple, so they would be paramagnetic at all but the lowest temperatures."]}, "run_times": {"this_property": ["HSE06 single point with band energies (20 atoms, 16 k-points, bands at 2 k-points, spin-polarised): 52 s on 16 vCPUs (Intel Xeon).", "r²SCAN+U+rVV10 single point with independent-particle optics (20 atoms, 108 k-points, 204 bands, k·p interpolation between the k-points, spin-polarised): 66 s on 16 vCPUs (Intel Xeon).", "r²SCAN+U+rVV10 single point with independent-particle optics (20 atoms, 108 k-points, 1 k-point for the optics, 75 empty bands, spin-polarised): 77 s on 16 vCPUs (Intel Xeon).", "Together these used 52 vCPU-minutes."]}}